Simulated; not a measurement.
{"formula": "Cs2SiAs2", "space_group": "Ibam", "property": "surface energy and band edges", "of": {"face": "(1 3 0)", "termination": "Cs, with As at 1.41 Å and CsAs at 2.71 Å beneath it as cut"}, "method": {"name": "r²SCAN+rVV10 on a slab, with HSE06 for the band edges that are marked so", "program": "dft", "known_error": "In our tests on ten faces, ionisation energies were on average 0.4 eV off in HSE06 and 0.8 in r²SCAN, and up to 1.1 and 1.7 too low (MgO), and seven faces' affinities 0.3 and 0.4 eV off on average, and up to 0.9 and 1.2; the surface energy is untested."}, "notes": ["The band edges are the crystal's own, and leave out the face's states in the gap.", "The cut isn't flat, but goes round some atoms.", "The cut breaks 11.6 Cs–As (3.79 to 3.90 Å) bonds per nm², for the two new faces together.", "The slab is bare and stoichiometric. A learned potential (PET-OMat) chose its cut and starting positions, from which r²SCAN+rVV10 relaxed it, with its middle held. A reconstruction may have been missed.", "The remaining notes are on the crystal's structure and ground state.", "The gap in r²SCAN+rVV10 is typically 20 to 30% too narrow, by our tests."], "caution": "Some of these results are doubtful; see the notes after them.", "values": {"surface_energy_J_per_m2": 0.25, "ionisation_energy_eV": 1.85, "electron_affinity_eV": 0.46, "ionisation_energy_hse06_eV": 2.05, "electron_affinity_hse06_eV": 0.27, "gap_at_face_eV": 1.08, "empty_surface_states_below_conduction_bottom_eV": 0.3, "tensile_surface_stress_averaged_over_directions_N_per_m": 0.2, "outer_atoms_move_out_from_slab_middle_A": {"Cs": -0.03}}, "structure": {"cell": {"a": 7.54, "b": 14.451, "c": 6.415}, "sites": [["Cs", "8j", 0.163, 0.3531, 0], ["Si", "4a", 0, 0, 0.25], ["As", "8j", 0.1564, 0.0911, 0]], "relaxed_in": "r²SCAN+rVV10", "starting_structure": "a measured one from the Crystallography Open Database", "slab": {"atoms": 50, "thickness_A": 20.3, "surface_cell": {"a": 6.42, "b": 13.8, "gamma": 76.6}}}, "ground_state": {"method": "r²SCAN+rVV10", "program": "dft", "energy_above_hull_meV_per_atom": 0, "magnetic_order": "none"}, "notes_on_the_results": {"notes": ["The lowest of the face's empty states lies only 0.76 eV under the vacuum level, and so may reach well outside the face."]}, "run_times": {"this_property": ["The learned potential PET-OMat, first guess at the structure, which DFT may not use (10 atoms): 7 s on 4 vCPUs (AMD EPYC).", "The learned potential PET-OMat, screening and relaxations of candidate slabs, 3 runs (at most 128 atoms): from 37 s (1 face) to 3.8 min (13 faces) on 16 vCPUs, summing to 5.4 min.", "r²SCAN+rVV10 relaxation in a fixed cell, 6 runs (9 k-points, cell with vacuum): from 11 s (30 atoms, 2 steps) to 52 s (50 atoms, 4 steps) on 16 vCPUs (AMD EPYC), summing to 2.3 min.", "r²SCAN+rVV10 single point, 7 runs: from 10 s (10 atoms, 4×4×4 k-mesh) to 23 s (30 atoms, 2 k-points, cell with vacuum) on 4 vCPUs (AMD EPYC), summing to 1.8 min.", "r²SCAN+rVV10 single point, 5 runs (cell with vacuum): from 13 s (20 atoms, 16 k-points) to 36 s (50 atoms, 8 k-points) on 16 vCPUs, summing to 1.9 min.", "r²SCAN+rVV10 single point with band energies, 3 runs (cell with vacuum): from 27 s (30 atoms, 12 k-points, bands at 16 k-points) to 89 s (50 atoms, 8 k-points, bands at 15 k-points) on 16 vCPUs (AMD EPYC), summing to 2.5 min.", "r²SCAN+rVV10 single point with band energies, 2 runs (10 atoms, bands at 1 k-point): 8 s (32 k-points) and 11 s (48 k-points) on 4 vCPUs (AMD EPYC).", "HSE06 single point with band energies (10 atoms, 48 k-points, bands at 4 k-points): 26 s on 16 vCPUs (AMD EPYC).", "HSE06 single point, 3 runs (cell with vacuum): from 23 s (20 atoms, 4 k-points) to 36 s (30 atoms, 2 k-points) on 16 vCPUs (AMD EPYC), summing to 84 s.", "Together these used 3.9 vCPU-hours.", "These runs were for 3 cuts of its faces together."]}}